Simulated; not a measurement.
{"material": "Hf0.5Zr0.5O2 with La on 3.12% of the cation sites and H on 1.56% of the anion sites, stress-free", "series": ["Hf0.5Zr0.5O2 with 1 La on cation sites and 1 X on anion sites, in a cell of 32 formula units, stress-free: the element X changes", "Hf0.5Zr0.5O2 with 1 X on cation sites and 1 H on anion sites, in a cell of 32 formula units, stress-free: the element X changes", "Fluorite oxides with 1 La on cation sites and 1 H on anion sites, in a cell of 32 formula units, stress-free: the host changes", "Hf0.5Zr0.5O2 with n La on cation sites and n H on anion sites, in a cell of 32 formula units, stress-free: the number n changes"], "method": "Plane-wave PAW DFT in our DFT code, with static nuclei, in a neutral periodic cell of 32 formula units, Zr16Hf15LaO63H. Structures were searched with the learned potential PET-MAD, which also proposed the steps, and relaxed on r²SCAN+rVV10's forces at the k-point (¼, ¼, ¼). Values in r²SCAN, PBEsol and LDA are each relaxed again in that functional, on its own lattice, and HSE06's are single points on the r²SCAN+rVV10 structures. Energies, gaps and charges are taken on four k-points that include Γ, after a search for lower electronic states, which also tries spin in the main method, and in the others if the gap is narrow. A gap is between the last filled and the first empty level there, a defect's included. The smooth cutoff is centred at 570 eV, or 510 eV in HSE06. The cell's edges are free and its angles held. The polar phase's long axis is a, its polar and spacer layers alternate along b, and its polar axis is c. Space groups are those of the pure oxides. The starting state was tested for a plateau by relaxing its atoms further, towards 0.001 eV/Å, and then its cell if they moved, and any fall of over 0.5 meV per formula unit was kept. The reversed states and any minimum on a route weren't tested so. The cations are in one fixed quasi-random arrangement. Coordinations are Hoppe's effective ones, with their weighted bond lengths. The dopants' and vacancies' sites aren't searched again in the reversed state, so it can differ in energy. Uniform reversal is a climbing elastic band on which the rows of anions along c are held in step, as is the ions' net shift along a and b. The atoms are otherwise free. A barrier is its top over the starting state. That top wasn't tested for a second unstable direction, so a lower way may lie beside it. The polarisation is half the charge that a reversal moves along c, by Berry phases. Those phases, and the images' and the reversed state's energies, are at (¼, ¼, ¼). The steepest slope is the field along c at which the band's own path would run downhill throughout. Nothing is relaxed in a field, so it only estimates the intrinsic coercive field. Real films switch by nuclei and moving walls, at lower fields. The free path holds no atoms, and its barrier depends on the cell's size. It was searched with PET-MAD, on which its way between the saddles rests. The other methods have only the saddle that is highest in the main one.", "known_errors": ["The checks against measurements give mean differences, for r²SCAN+rVV10 unless another method is named. Our marks were set beforehand. A value's is in brackets, and changes between compositions or stresses have to be within 50% of their size, with 80% going the right way.", "The polarisation by the tetragonal route, against spontaneous ones inferred from Y-doped HfO2 films: 12% off on 3 values (mark 20%). This met our marks.", "That polarisation, against √3 times the remanent one of (111) HfO2 films with Ce, Y or Zr: 2.1 times as large on 5 values (mark 20%); the changes are 46% off; 2 of 2 go the right way. This missed our marks. A remanent value counts only the part of a film that is polar and switches.", "The steepest slope of a uniform reversal's energy against its polarisation, on the route where it's least, against the coercive fields along c of (111) HfO2 films with Ce, Y or Zr: 7.7 times as large on 5 values (mark 50%). This missed our marks. Films switch by nuclei and moving walls.", "Barriers have no measured values. Other dopants weren't checked, nor the effects of vacancies or strain.", "VASP's r²SCAN+rVV10 differs by 4% on 22 barriers (of 74 meV per formula unit on average).", "In undoped crystals, on 24 barriers (of 106 meV per formula unit on average), the differences from the RPA are 5% for r²SCAN+rVV10, 7% for r²SCAN, 5% for PBEsol, 9% for LDA and 12% for HSE06.", "The free path is searched twice, the second time harder, and the lower sound one is kept. ", "Our DFT code warns that the Berry phases' mesh is coarse, but 2×2×4 k-points changed 15 polarisations by 0.3% at most.", "Another quasi-random arrangement of the dopants changed 48 uniform barriers by 11% on average, and 37 meV per formula unit at most."], "starting_state": {"r²SCAN+rVV10": {"a_b_c_A": [5.262, 5.057, 5.082], "volume_per_cation_site_A3": 33.81, "by_element": {"La": {"coordination": 7.0, "bond_A": 2.361, "bader_charge_e": 2.12}, "Hf": {"coordination": 6.8, "bond_A": 2.133, "bader_charge_e": 2.73}, "Zr": {"coordination": 6.7, "bond_A": 2.144, "bader_charge_e": 2.69}, "O": {"coordination": 3.4, "bond_A": 2.141, "bader_charge_e": -1.35}, "H": {"coordination": 2.9, "bond_A": 2.094, "bader_charge_e": -0.62}}, "mean_anion_shifts_from_fluorite_A": {"tetragonal_along_a": 0.353, "polar_along_c": 0.283, "antipolar_along_c": 0.281}}, "gap_eV": {"r²SCAN+rVV10": 4.5, "HSE06": 5.63}}, "uniform_reversal": {"by the tetragonal structure": {"motion": "The threefold oxygens go back through their fluorite sites, and the same layers end polar.", "barrier_meV_per_formula_unit": {"r²SCAN+rVV10": 62.9, "r²SCAN": 61.4, "PBEsol": 58.8, "LDA": 57.0, "HSE06": 59.7}, "polarisation_uC_per_cm2": {"r²SCAN+rVV10": 51.3, "r²SCAN": 49.3, "PBEsol": 51.7, "LDA": 53.7}, "steepest_slope_as_a_field_there_and_back_MV_per_cm": {"r²SCAN+rVV10": [13.5, 12.7], "r²SCAN": [13.3, 12.3], "PBEsol": [13.1, 12.2], "LDA": [12.7, 12.3]}, "reversed_state's_energy_meV_per_formula_unit": {"r²SCAN+rVV10": 14.2, "r²SCAN": 13.4, "PBEsol": 13.1, "LDA": 13.9}, "r²SCAN+rVV10": {"tetragonal_minimum": "yes", "anions'_mean_travel_against_the_cations_A": 0.563, "effective_charge_of_an_anion_over_that_travel_e": -1.92, "images": {"charge_switched_uC_per_cm2": [0.0, 7.1, 14.0, 21.3, 28.7, 35.5, 51.3, 64.2, 72.6, 82.0, 89.1, 95.7, 102.6], "energy_meV_per_formula_unit": [0.0, 7.5, 25.3, 44.6, 56.1, 58.9, 54.9, 59.5, 62.8, 54.8, 37.8, 21.3, 14.2], "largest_force_left_eV_per_A": 0.07}}, "top": {"r²SCAN+rVV10": {"a_b_c_A": [5.231, 5.086, 5.098], "volume_per_cation_site_A3": 33.9, "by_element": {"La": {"coordination": 7.6, "bond_A": 2.374, "bader_charge_e": 2.12}, "Hf": {"coordination": 6.3, "bond_A": 2.123, "bader_charge_e": 2.73}, "Zr": {"coordination": 6.4, "bond_A": 2.14, "bader_charge_e": 2.69}, "O": {"coordination": 3.2, "bond_A": 2.136, "bader_charge_e": -1.36}, "H": {"coordination": 2.8, "bond_A": 2.127, "bader_charge_e": -0.62}}, "mean_anion_shifts_from_fluorite_A": {"tetragonal_along_a": 0.295, "polar_along_c": -0.108, "antipolar_along_c": -0.078}}, "gap_eV": {"r²SCAN+rVV10": 4.67, "HSE06": 5.71}}}, "with the layers changing roles": {"motion": "The spacer layers turn polar as the polar ones turn into spacers. Halfway is the Pbcn structure, or the tetragonal one where the antipolar shift vanishes.", "barrier_meV_per_formula_unit": {"r²SCAN+rVV10": 94.6, "r²SCAN": 67.5, "PBEsol": 94.2, "HSE06": 54.1}, "HSE06_along_the_band": {"about": "The r²SCAN+rVV10 top is image 8, where the start is 0. HSE06 was run on each inner image whose r²SCAN+rVV10 energy over the start is positive and exceeds 80% of HSE06's at that top, and its highest counts as its top. Its own path wasn't relaxed.", "energy_by_image_meV_per_formula_unit": {"2": 31.5, "3": 47.0, "4": 40.3, "5": 31.6, "6": 26.3, "7": 35.8, "8": 48.9, "9": 54.1, "10": 40.9}}, "another_way": "In r²SCAN+rVV10 this band keeps an antipolar shift halfway, as the Pbcn structure does. A second band to the same state, begun by the tetragonal structure, has a barrier of 65.5 meV per formula unit. So this route's other values aren't for the lowest way to that state.", "polarisation_uC_per_cm2": {"r²SCAN+rVV10": 51.9, "r²SCAN": 49.7, "PBEsol": 52.3, "LDA": 54.6}, "steepest_slope_as_a_field_there_and_back_MV_per_cm": {"r²SCAN+rVV10": [16.0, 14.0], "r²SCAN": [12.6, 10.9], "PBEsol": [15.9, 13.8]}, "reversed_state's_energy_meV_per_formula_unit": {"r²SCAN+rVV10": 14.8, "r²SCAN": 14.1, "PBEsol": 13.7, "LDA": 15.1}, "no_field": "In LDA the band takes another way, or is too irregular for one.", "antipolar_shift_near_halfway_A": {"r²SCAN+rVV10": 0.36, "r²SCAN": 0.38, "PBEsol": 0.36, "LDA": 0.01}, "r²SCAN+rVV10": {"anions'_mean_travel_against_the_cations_A": 0.564, "effective_charge_of_an_anion_over_that_travel_e": -1.94, "images": {"charge_switched_uC_per_cm2": [0.0, 10.5, 21.6, 32.5, 43.9, 47.9, 51.4, 54.9, 61.0, 71.1, 82.0, 93.6, 103.8], "energy_meV_per_formula_unit": [0.0, 14.7, 50.4, 80.1, 90.8, 90.0, 89.4, 91.8, 94.7, 86.5, 60.2, 27.6, 14.8], "largest_force_left_eV_per_A": 0.08}}, "top": {"r²SCAN+rVV10": {"a_b_c_A": [5.547, 5.04, 5.155], "volume_per_cation_site_A3": 36.03, "by_element": {"La": {"coordination": 6.7, "bond_A": 2.366, "bader_charge_e": 2.14}, "Hf": {"coordination": 5.8, "bond_A": 2.082, "bader_charge_e": 2.73}, "Zr": {"coordination": 5.7, "bond_A": 2.097, "bader_charge_e": 2.69}, "O": {"coordination": 2.8, "bond_A": 2.093, "bader_charge_e": -1.36}, "H": {"coordination": 2.8, "bond_A": 2.103, "bader_charge_e": -0.62}}, "mean_anion_shifts_from_fluorite_A": {"tetragonal_along_a": 0.484, "polar_along_c": -0.053, "antipolar_along_c": 0.309}}, "gap_eV": {"r²SCAN+rVV10": 4.84, "HSE06": 5.94}}}, "across the cation planes": {"motion": "The threefold oxygens go on through a plane of cations, by the Pbcm structure. That moves charge the opposite way to the other two routes.", "barrier_meV_per_formula_unit": {"r²SCAN+rVV10": 144.8, "r²SCAN": 157.1, "PBEsol": 147.5, "LDA": 144.5, "HSE06": 175.9}, "polarisation_uC_per_cm2": {"r²SCAN+rVV10": 66.5, "PBEsol": 66.5, "LDA": 66.3}, "steepest_slope_as_a_field_there_and_back_MV_per_cm": {"r²SCAN+rVV10": [15.7, 15.6], "r²SCAN": [16.6, 16.5], "PBEsol": [16.5, 16.4], "LDA": [17.3, 17.3]}, "reversed_state's_energy_meV_per_formula_unit": {"r²SCAN+rVV10": 1.0, "r²SCAN": 1.0, "PBEsol": 0.8, "LDA": 0.7}, "r²SCAN+rVV10": {"anions'_mean_travel_against_the_cations_A": 0.703, "effective_charge_of_an_anion_over_that_travel_e": -2.0, "images": {"charge_switched_uC_per_cm2": [0.0, 8.0, 18.5, 31.5, 47.5, 66.3, 85.5, 101.9, 114.8, 124.9, 133.0], "energy_meV_per_formula_unit": [0.0, 9.2, 37.2, 79.8, 124.6, 144.7, 124.9, 80.7, 38.3, 10.3, 1.0], "largest_force_left_eV_per_A": 0.06}}, "top": {"r²SCAN+rVV10": {"a_b_c_A": [5.289, 5.003, 4.995], "volume_per_cation_site_A3": 33.04, "by_element": {"La": {"coordination": 7.0, "bond_A": 2.37, "bader_charge_e": 2.11}, "Hf": {"coordination": 6.1, "bond_A": 2.111, "bader_charge_e": 2.71}, "Zr": {"coordination": 6.1, "bond_A": 2.129, "bader_charge_e": 2.67}, "O": {"coordination": 3.0, "bond_A": 2.111, "bader_charge_e": -1.35}, "H": {"coordination": 2.6, "bond_A": 2.136, "bader_charge_e": -0.62}}, "mean_anion_shifts_from_fluorite_A": {"tetragonal_along_a": 0.372, "polar_along_c": 0.621, "antipolar_along_c": 0.621}}, "gap_eV": {"r²SCAN+rVV10": 4.5, "HSE06": 5.53}}}}, "easiest_uniform_route": {"r²SCAN+rVV10": "by the tetragonal structure", "HSE06": "with the layers changing roles", "note": "r²SCAN+rVV10 counts the second band with the layers changing roles. The other methods have only the first bands."}, "lowest_free_path_found": {"search": "PET-MAD relaxed 14 paths, towards 3 reversed states. The one that was kept, by its r²SCAN+rVV10 top, began as the route across the cation planes, taken by single rows of oxygen. It has 4 high summits in PET-MAD, of which r²SCAN+rVV10 refined 1. No path began from the second, lower band with the layers changing roles, which might have led to a lower one.", "barrier_meV_per_formula_unit": {"r²SCAN+rVV10": 57.3, "r²SCAN": 61.6, "PBEsol": 56.6, "LDA": 56.3}, "PET-MAD": {"deepest_well_on_the_way_under_both_polar_states_meV_per_formula_unit": 9}, "r²SCAN+rVV10": {"barrier_eV_per_cell": 1.83, "barrier_over_the_lowest_uniform_one": 0.91, "rows_of_oxygen_at_the_top": {"under a fifth of the way": 0, "on their way": 4, "over four fifths of the way": 4}}, "top": {"r²SCAN+rVV10": {"a_b_c_A": [5.257, 5.026, 5.078], "volume_per_cation_site_A3": 33.55, "by_element": {"La": {"coordination": 6.9, "bond_A": 2.36, "bader_charge_e": 2.12}, "Hf": {"coordination": 6.7, "bond_A": 2.128, "bader_charge_e": 2.72}, "Zr": {"coordination": 6.7, "bond_A": 2.146, "bader_charge_e": 2.68}, "O": {"coordination": 3.3, "bond_A": 2.136, "bader_charge_e": -1.35}, "H": {"coordination": 2.9, "bond_A": 2.113, "bader_charge_e": -0.63}}, "mean_anion_shifts_from_fluorite_A": {"tetragonal_along_a": 0.321, "polar_along_c": 0.802, "antipolar_along_c": 0.798}}, "gap_eV": {"r²SCAN+rVV10": 4.45, "HSE06": 5.53}}}, "changes": {"from": "Hf0.5Zr0.5O2, stress-free", "the barrier to uniform reversal by the tetragonal structure, in meV per formula unit": {"r²SCAN+rVV10": 0.7, "r²SCAN": 0.3, "PBEsol": -0.4, "LDA": 0.1, "HSE06": 0.3, "methods_agree_on_the_sign": "too close to tell"}, "the barrier to uniform reversal with the layers changing roles, in meV per formula unit": {"r²SCAN+rVV10": -3.7, "r²SCAN": -2.6, "PBEsol": -3.1, "HSE06": -0.2, "methods_agree_on_the_sign": "too close to tell among these, but there is no value in LDA"}, "the barrier to uniform reversal across the cation planes, in meV per formula unit": {"r²SCAN+rVV10": -3.4, "r²SCAN": -4.7, "PBEsol": -4.9, "LDA": -3.8, "HSE06": -5.6, "methods_agree_on_the_sign": "yes"}, "the barrier on the lowest free path found, in meV per formula unit": {"r²SCAN+rVV10": 0.5, "r²SCAN": 0.2, "PBEsol": 0.3, "LDA": 0.4, "HSE06": 0.1, "methods_agree_on_the_sign": "too close to tell"}, "the polarisation that reverses by the tetragonal structure, in μC/cm²": {"r²SCAN+rVV10": -2.5, "r²SCAN": -2.7, "PBEsol": -2.8, "LDA": -3.0, "methods_agree_on_the_sign": "yes"}, "the polarisation that reverses across the cation planes, in μC/cm²": {"r²SCAN+rVV10": -0.8, "r²SCAN": -0.6, "PBEsol": -0.5, "LDA": -0.4, "methods_agree_on_the_sign": "yes"}}, "r²SCAN+rVV10_structure_at_the_top_by_the_tetragonal_structure": {"cell_A": [[10.462, 0.0, 0.0], [0.0, 10.171, 0.0], [0.0, 0.0, 10.195]], "fractional_positions": {"La": "0.9987 0.0016 0.0199", "Hf": "0.9961 0.0016 0.5240; 0.0017 0.2533 0.7719; 0.9964 0.4975 0.5211; 0.0050 0.7451 0.2761; 0.2450 0.2478 0.5261; 0.2440 0.7512 0.5277; 0.5040 0.2459 0.2792; 0.5105 0.2503 0.7776; 0.4922 0.5027 0.0299; 0.4922 0.5039 0.5284; 0.5051 0.7454 0.2813; 0.7512 0.0062 0.7668; 0.7390 0.2429 0.0296; 0.7470 0.2488 0.5237; 0.7374 0.7405 0.0333", "Zr": "0.0074 0.2457 0.2741; 0.9986 0.5030 0.0243; 0.0075 0.7405 0.7672; 0.2537 0.0005 0.2753; 0.2582 0.0084 0.7760; 0.2484 0.2524 0.0222; 0.2551 0.5040 0.2777; 0.2584 0.5053 0.7777; 0.2461 0.7489 0.0279; 0.4952 0.0034 0.0293; 0.4927 0.0037 0.5265; 0.5102 0.7494 0.7777; 0.7549 0.0010 0.2774; 0.7555 0.4968 0.2734; 0.7563 0.5040 0.7758; 0.7481 0.7464 0.5225", "O": "0.1525 0.1266 0.1503; 0.1011 0.1179 0.3949; 0.1501 0.1109 0.6365; 0.1167 0.1373 0.8822; 0.0885 0.3637 0.1338; 0.1591 0.3667 0.3869; 0.0917 0.3605 0.6310; 0.1582 0.3787 0.8898; 0.1480 0.6122 0.1445; 0.1018 0.6189 0.3976; 0.1482 0.6173 0.6472; 0.1050 0.6263 0.8976; 0.1067 0.8548 0.1489; 0.1582 0.8676 0.3911; 0.0894 0.8596 0.6301; 0.1573 0.8694 0.8831; 0.3983 0.1365 0.1489; 0.3520 0.1334 0.3987; 0.3988 0.1373 0.6495; 0.3591 0.1314 0.9004; 0.3402 0.3931 0.1314; 0.4115 0.3883 0.3827; 0.3399 0.3902 0.6306; 0.4108 0.3845 0.8847; 0.3967 0.6364 0.1497; 0.3517 0.6340 0.4001; 0.4001 0.6362 0.6489; 0.3563 0.6300 0.9008; 0.3430 0.8927 0.1298; 0.4081 0.8862 0.3834; 0.3411 0.8889 0.6323; 0.4130 0.8855 0.8833; 0.6422 0.1105 0.1465; 0.6021 0.1166 0.3969; 0.6476 0.1273 0.6469; 0.6037 0.1188 0.8961; 0.5879 0.3581 0.1334; 0.6601 0.3593 0.3826; 0.5925 0.3722 0.6375; 0.6627 0.3644 0.8846; 0.6415 0.6107 0.1513; 0.6017 0.6159 0.4006; 0.6494 0.6260 0.6504; 0.6041 0.6188 0.9026; 0.5877 0.8558 0.1348; 0.6555 0.8624 0.3871; 0.5945 0.8772 0.6444; 0.6749 0.8674 0.8889; 0.8811 0.1436 0.1590; 0.8515 0.1232 0.4074; 0.9001 0.1299 0.6495; 0.8484 0.1400 0.8912; 0.8363 0.3934 0.1201; 0.9080 0.3816 0.3815; 0.8420 0.3855 0.6297; 0.9145 0.4009 0.8709; 0.8966 0.6323 0.1469; 0.8522 0.6262 0.3967; 0.9004 0.6269 0.6426; 0.8536 0.6503 0.8925; 0.8368 0.8777 0.1357; 0.9087 0.8815 0.3822; 0.8406 0.8869 0.6289", "H": "0.9125 0.8976 0.8425"}}, "notes_on_the_results": {"doubts": ["In LDA the band with the layers changing roles settled on another way than in r²SCAN+rVV10, so its top (59.9 meV per formula unit) isn't counted as this route's barrier."]}, "run_times": ["tighter r²SCAN+rVV10 relaxations of the phases in our DFT code, 5 runs (96 atoms): 55 to 87 s each on 8 vCPUs (AMD EPYC 9755).", "one route's r²SCAN+rVV10 relaxations and elastic bands in our DFT code, with starts and steps from PET-MAD, 4 runs (96 atoms): 704 to 1,114 s each on 8 vCPUs (AMD EPYC 9755).", "a search for paths with PET-MAD, and its r²SCAN+rVV10 saddles in our DFT code, 2 runs (96 atoms): 798 to 1,924 s each on 16 vCPUs (AMD EPYC 9755, Intel Xeon 6975P-C).", "r²SCAN+rVV10 single points in our DFT code, with a search for lower electronic states and Bader charges (96 atoms): 1,757 s on 8 vCPUs (AMD EPYC 9755).", "the phases, bands and saddle relaxed again in r²SCAN, in our DFT code, with steps from PET-MAD (96 atoms): 2,042 s on 8 vCPUs (AMD EPYC 9755).", "tighter r²SCAN relaxations of the phases in our DFT code (96 atoms): 278 s on 8 vCPUs (AMD EPYC 9755).", "r²SCAN single points in our DFT code, with a search for lower electronic states (96 atoms): 823 s on 8 vCPUs (AMD EPYC 9755).", "the phases, bands and saddle relaxed again in PBEsol, in our DFT code, with steps from PET-MAD (96 atoms): 1,425 s on 8 vCPUs (AMD EPYC 9755).", "tighter PBEsol relaxations of the phases in our DFT code (96 atoms): 355 s on 8 vCPUs (AMD EPYC 9755).", "PBEsol single points in our DFT code, with a search for lower electronic states (96 atoms): 237 s on 8 vCPUs (AMD EPYC 9755).", "the phases, bands and saddle relaxed again in LDA, in our DFT code, with steps from PET-MAD (96 atoms): 2,328 s on 8 vCPUs (AMD EPYC 9755).", "tighter LDA relaxations of the phases in our DFT code (96 atoms): 173 s on 8 vCPUs (AMD EPYC 9755).", "LDA single points in our DFT code, with a search for lower electronic states (96 atoms): 176 s on 8 vCPUs (AMD EPYC 9755).", "HSE06 single points in our DFT code, with a search for lower electronic states, 2 runs (96 atoms): 79 to 83 s each on one H100.", "r²SCAN+rVV10 single points in our DFT code, with a search for lower electronic states and Berry phases (96 atoms): 2,699 s on 8 vCPUs (AMD EPYC 9755).", "r²SCAN single points in our DFT code, with a search for lower electronic states and Berry phases (96 atoms): 2,410 s on 8 vCPUs (AMD EPYC 9755).", "PBEsol single points in our DFT code, with a search for lower electronic states and Berry phases (96 atoms): 692 s on 8 vCPUs (AMD EPYC 9755).", "LDA single points in our DFT code, with a search for lower electronic states and Berry phases (96 atoms): 597 s on 8 vCPUs (AMD EPYC 9755).", "r²SCAN+rVV10 single points in our DFT code, with a search for lower electronic states (96 atoms): 306 s on 8 vCPUs (AMD EPYC 9755)."]}